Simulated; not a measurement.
{"formula": "LaAgOSe", "space_group": "P4/nmm", "property": "lattice thermal conductivity", "of": {"temperature_K": 300}, "method": {"name": "the phonons' Boltzmann equation with three-phonon, four-phonon and isotope scattering, and wave-like tunnelling between branches, on forces from r²SCAN", "program": "The DFT code, phono3py 4.13 and FourPhonon 1.3, with our own scripts for the force constants", "known_error": "In our test of r²SCAN near 300 K on 7 crystals with such strongly damped phonons, it was typically a factor of 1.4 from the measured value, and mostly too low."}, "notes": ["The crystal is taken as perfectly ordered, and any mixing of its elements on one kind of site, as in a solid solution, would usually lower the conductivity, and greatly if their masses differ widely.", "The conductivity is a mean over directions, for the perfect lattice as it is at 0 K, whether or not that survives to this temperature.", "The force constants were fitted to the forces in 90 randomly displaced supercells, with Born charges found by perturbation theory with r²SCAN.", "The strongest bonds set the cubic forces' share, which says little of a loosely held atom.", "The carriers' medians are weighted by the heat that each mode carries, and that of the free path needn't be the product of the other two. These medians follow whichever modes still carry the heat, so more scattering can raise them.", "The carriers' speed along a direction is only its part that way, and the figures that name no direction are of the mean.", "Branches are counted from the lowest at each wavevector.", "The phonons' mesh has 1,183 wavevectors, and a listed mode's share of the heat is that of all its equivalent wavevectors together. The modes nearest Γ also stand for the longer waves that the mesh misses, so their shares, and those of the lowest frequencies, depend on the mesh.", "Tunnelling between branches is in the conductivity, and is left out of the shares of the heat and of the medians.", "Wavevectors q are in the reciprocal axes of the conventional cell.", "The remaining notes are on the crystal's structure and ground state.", "r²SCAN puts Cu's and Ag's filled d levels too high, so such a compound's gap is typically 0.6 to 1.1 eV too narrow, and can close."], "caution": "Some of these results are doubtful; see the notes after them.", "values": {"conductivity_W_per_m_K": 1.8, "conductivity_by_axis_W_per_m_K": {"a": 2.4, "b": 2.4, "c": 0.63}, "isotopically_pure_conductivity_W_per_m_K": 1.8, "conductivity_in_100_nm_grains_W_per_m_K": 1.6, "conductivity_by_axis_within_one_100_nm_grain_W_per_m_K": {"a": 2.2, "b": 2.2, "c": 0.45}, "frequency_below_which_heat_is_carried_in_100_nm_grains_cm-1": {"50%": 126, "90%": 379}, "percent_of_heat_by_the_lowest_three_branches_in_100_nm_grains": 22, "lattice_thermal_diffusivity_mm2_per_s": 0.93, "isochoric_heat_capacity_MJ_per_m3_K": 1.91, "heat_carriers": {"median_free_path_nm": 3.2, "median_speed_km_per_s": 2.2, "median_lifetime_ps": 1.1, "percent_of_heat_capacity_that_carries_half_the_heat": 8.4}, "heat_carriers_along_the_best_direction": {"median_speed_km_per_s": 1.8, "median_lifetime_ps": 1.1, "percent_of_heat_capacity_that_carries_half_the_heat": 6.0}, "heat_carriers_along_the_worst_direction": {"median_speed_km_per_s": 2.1, "median_lifetime_ps": 15, "percent_of_heat_capacity_that_carries_half_the_heat": 0.05}, "frequency_below_which_heat_is_carried_cm-1": {"50%": 113, "90%": 377}, "percent_of_heat_by_frequency_cm-1": {"0 to 50": 26, "50 to 100": 20, "100 to 150": 9, "150 to 200": 3, "200 to 250": 0, "250 to 300": 5, "300 to 350": 20, "350 to 400": 10, "400 to 450": 3, "over 450": 4}, "percent_of_heat_by_branch": {"1": 9, "2": 9, "3": 9, "4": 4, "5": 4, "6": 2, "7 to 24": 63}, "modes_that_carry_the_most_heat": [{"branch": 3, "at": "q = (0, 0, 1/7)", "equivalent_wavevectors": 2, "frequency_cm-1": 18, "speed_km_per_s": 3.5, "lifetime_ps": 60, "percent_of_heat": 2.9}, {"branch": 3, "at": "q = (1/13, 0, 0)", "equivalent_wavevectors": 4, "frequency_cm-1": 27, "speed_km_per_s": 3.7, "lifetime_ps": 13, "percent_of_heat": 1.9}, {"branch": 1, "at": "q = (1/13, 0, 1/7)", "equivalent_wavevectors": 8, "frequency_cm-1": 16, "speed_km_per_s": 1.9, "lifetime_ps": 30, "percent_of_heat": 1.9}, {"branch": 21, "at": "q = (1/13, 0, 1/7)", "equivalent_wavevectors": 8, "frequency_cm-1": 347, "speed_km_per_s": 12, "lifetime_ps": 1.0, "percent_of_heat": 1.4}, {"branch": 2, "at": "q = (1/13, 0, 0)", "equivalent_wavevectors": 4, "frequency_cm-1": 15, "speed_km_per_s": 2.4, "lifetime_ps": 19, "percent_of_heat": 1.2}, {"branch": 3, "at": "q = (1/13, 0, 1/7)", "equivalent_wavevectors": 8, "frequency_cm-1": 32, "speed_km_per_s": 3.3, "lifetime_ps": 5.5, "percent_of_heat": 1.0}, {"branch": 1, "at": "q = (1/13, 0, 0)", "equivalent_wavevectors": 4, "frequency_cm-1": 13, "speed_km_per_s": 2.2, "lifetime_ps": 18, "percent_of_heat": 0.9}, {"branch": 1, "at": "q = (1/13, 1/13, 1/7)", "equivalent_wavevectors": 8, "frequency_cm-1": 21, "speed_km_per_s": 1.9, "lifetime_ps": 14, "percent_of_heat": 0.8}], "heat_capacity_weighted_anharmonic_linewidth_percent_of_frequency": 7.2, "cubic_forces_at_classical_thermal_displacements_percent_of_harmonic": 18, "four_phonon_percent_of_heat_carrying_phonons_scattering": 14, "tunnelling_percent_of_conductivity": 9}, "structure": {"origin_choice": 2, "cell": {"a": 4.129, "c": 9.422}, "sites": [["Ag", "2a", 0.75, 0.25, 0], ["La", "2c", 0.25, 0.25, 0.3718], ["O", "2b", 0.75, 0.25, 0.5], ["Se", "2c", 0.25, 0.25, 0.8036]], "relaxed_in": "r²SCAN", "starting_structure": "a calculated one, made by putting other elements into a structure from the Materials Project or the Crystallography Open Database and relaxing it with the learned potential PET-OMat"}, "ground_state": {"method": "r²SCAN", "program": "dft", "energy_above_hull_meV_per_atom": 0, "magnetic_order": "none"}, "notes_on_the_results": {"notes": ["The conductivity would be 20% higher without four-phonon scattering, and 2% lower in the relaxation-time approximation.", "Our own correction for the longest sound waves, which phono3py's mesh samples poorly, gives 5% of the conductivity.", "The grains' walls are taken to scatter every phonon. The conductivity in grains includes 0.15 W/(m K) of tunnelling, which was calculated again with the walls' scattering added to the modes' widths. The values by axis within one grain include tunnelling.", "Tunnelling isn't calculated again for the mean values without four-phonon scattering and with one isotope of each element, but is held at 0.15 W/(m K).", "By the fitted force constants, the lowest optical mode at Γ is 41 cm⁻¹, moving the atoms mostly perpendicular to c, with 64% of its kinetic energy on Ag and 31% on La; and the lowest mode of the waves that double the cell, at Z, is 31 cm⁻¹, moving the atoms mostly perpendicular to c, with 91% of its kinetic energy on Ag. Under 40 cm⁻¹ the fit can be off by tens of cm⁻¹, and can hide a weak instability. A mode can be low because its atoms are heavy, so these shares needn't show which atom is held most loosely.", "At 300 K its phonons are strongly damped. Heat then also shifts their frequencies, which is left out, and can change the value by a third or more.", "A separate calculation of its harmonic spectrum, by frozen waves, found no imaginary mode at its own wavevectors."]}, "run_times": {"this_property": ["Drawing of randomly displaced supercells: 1 s on 4 vCPUs (AMD EPYC).", "r²SCAN single point, 84 runs: from 24 s (24 atoms, 12 k-points) to 72 s (40 atoms, 2×2×2 k-mesh) on 4 vCPUs (AMD EPYC), summing to 60 min.", "r²SCAN single point, 10 runs: from 15 s (40 atoms, 12 k-points) to 33 s (40 atoms, 3×3×3 k-mesh) on 16 vCPUs (AMD EPYC), summing to 3.3 min.", "r²SCAN DFPT permittivity and Born charges with their ground state (8 atoms, 100 k-points, further k-points of its own for the field's response): 63 s on 4 vCPUs (AMD EPYC).", "phono3py and FourPhonon, phonon Boltzmann transport with three-phonon scattering and randomly sampled four-phonon processes, after a fit of force constants to given forces (8 atoms, 1,183 three-phonon q-points): 2.1 min on 16 vCPUs (AMD EPYC).", "Together these used 5.5 vCPU-hours."]}}